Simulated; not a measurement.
{"formula": "Ba2GeTe2Se2", "space_group": "P2_1/m", "property": "surface energy and band edges", "of": {"face": "(0 0 1)", "termination": "Ba, with Te at 0.42 Å beneath it as cut"}, "method": {"name": "r²SCAN+rVV10 on a slab, with HSE06 for the band edges that are marked so", "program": "dft", "known_error": "In our tests on ten faces, ionisation energies were on average 0.4 eV off in HSE06 and 0.8 in r²SCAN, and up to 1.1 and 1.7 too low (MgO), and seven faces' affinities 0.3 and 0.4 eV off on average, and up to 0.9 and 1.2; the surface energy is untested."}, "notes": ["The cut breaks 7.5 Ba–Se (3.35 Å) and 3.7 Ba–Te (3.57 Å) bonds per nm², for the two new faces together.", "The slab is bare and stoichiometric. A learned potential (PET-OMat) chose its cut and starting positions, from which r²SCAN+rVV10 relaxed it, with its middle held. A reconstruction may have been missed.", "The remaining notes are on the crystal's structure and ground state.", "Without spin–orbit coupling, a narrow gap in r²SCAN+rVV10 of a compound of Sb, Te, Hg or Tl can be too wide as well as too narrow.", "With spin–orbit coupling a gap in r²SCAN+rVV10 is usually too narrow, so it needn't be nearer the real one than the gap without."], "structure": {"cell": {"a": 7.429, "b": 7.211, "c": 9.296, "beta": 108.36}, "sites": [["Ba", "2e", 0.219, 0.25, 0.0546], ["Ba", "2e", 0.2292, 0.25, 0.5568], ["Ge", "2e", 0.7856, 0.25, 0.1989], ["Te", "2e", 0.6062, 0.25, 0.3955], ["Te", "2e", 0.6144, 0.25, 0.9112], ["Se", "4f", 0.0039, 0.0041, 0.7458]], "relaxed_in": "r²SCAN+rVV10", "starting_structure": "a calculated one from the Materials Project", "slab": {"atoms": 42, "thickness_A": 26.5, "surface_cell": {"a": 7.21, "b": 7.43, "gamma": 90.0}}}, "values": {"surface_energy_J_per_m2": 0.45, "ionisation_energy_eV": 3.79, "electron_affinity_eV": 2.68, "ionisation_energy_hse06_eV": 4.0, "electron_affinity_hse06_eV": 2.45, "gap_at_face_eV": 1.11, "tensile_surface_stress_averaged_over_directions_N_per_m": 0.2, "outer_atoms_move_out_from_slab_middle_A": {"Ba": -0.38}}, "ground_state": {"method": "r²SCAN+rVV10", "program": "dft", "energy_above_hull_meV_per_atom": 0, "magnetic_order": "none"}, "notes_on_the_results": {"notes": ["The values leave out spin–orbit coupling, which takes the crystal's gap from 1.11 to 1.00 eV, and can move both band edges."]}, "run_times": {"this_property": ["The learned potential PET-OMat, first guess at the structure, which DFT may not use (14 atoms): 14 s on 4 vCPUs (AMD EPYC).", "The learned potential PET-OMat, screening and relaxations of candidate slabs, 3 runs (at most 128 atoms): from 35 s (1 face) to 4.1 min (13 faces) on 16 vCPUs (AMD EPYC), summing to 5.7 min.", "r²SCAN+rVV10 relaxation in a fixed cell, 2 runs (28 atoms, cell with vacuum): 17 s (6 k-points, 5 steps) and 25 s (9 k-points, 6 steps) on 16 vCPUs.", "r²SCAN+rVV10 single point, 4 runs: from 10 s (14 atoms, 3×3×3 k-mesh) to 42 s (28 atoms, 9 k-points, cell with vacuum) on 4 vCPUs (Intel Xeon), summing to 1.8 min.", "r²SCAN+rVV10 relaxation in a fixed cell, 4 runs (cell with vacuum): from 25 s (42 atoms, 6 k-points, 5 steps) to 4.2 min (70 atoms, 3 k-points, 4 steps) on 16 vCPUs, summing to 8.0 min.", "r²SCAN+rVV10 single point, 6 runs: from 8 s (14 atoms, 60 k-points) to 3.3 min (112 atoms, 4 k-points, cell with vacuum) on 16 vCPUs, summing to 6.3 min.", "r²SCAN+rVV10 single point, 2 runs (28 atoms, 4 k-points, cell with vacuum): 20 to 29 s each on 4 vCPUs (AMD EPYC).", "r²SCAN+rVV10 single point with band energies, 3 runs (cell with vacuum): from 44 s (42 atoms, 9 k-points, bands at 14 k-points) to 4.9 min (112 atoms, 4 k-points, bands at 10 k-points) on 16 vCPUs (AMD EPYC), summing to 6.4 min.", "r²SCAN+rVV10 single point with band energies, 2 runs (14 atoms, bands at 1 k-point): 13 s (3×3×3 k-mesh) and 16 s (36 k-points) on 4 vCPUs (AMD EPYC).", "HSE06 single point with band energies (14 atoms, 36 k-points, bands at 3 k-points): 37 s on 32 vCPUs (AMD EPYC).", "HSE06 single point, 3 runs (cell with vacuum): from 42 s (28 atoms, 4 k-points) to 18 min (70 atoms, 3 k-points) on 16 vCPUs, summing to 20 min.", "Together these used 13 vCPU-hours.", "These runs were for 3 cuts of its faces together."]}}